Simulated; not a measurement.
{"formula": "Y2Ir3ZnSi4", "space_group": "P-4m2", "property": "Mössbauer parameters", "of": {"nucleus": "193Ir"}, "method": {"name": "r²SCAN", "program": "dft", "known_error": "These runs use's own PAW data, which differ from the ground state's."}, "notes": ["Spin–orbit coupling is left out, which can move the gradients at and beside Ir. In our tests it moved some heavy elements' by next to nothing, and Bi's in Bi₂Se₃ by over half."], "values": {"sites": {"Ir1": {"isomer_shift_mm_per_s": 0.2, "quadrupole_splitting_mm_per_s": -2.66, "Vzz_1e21_V_per_m2": -17.3, "asymmetry": 0, "Vzz_axis": "along c"}, "Ir2": {"isomer_shift_mm_per_s": 1.34, "quadrupole_splitting_mm_per_s": -0.33, "Vzz_1e21_V_per_m2": -2.07, "asymmetry": 0.42, "Vzz_axis": "at right angles to c"}}, "mean_isomer_shift_mm_per_s": 0.96}, "structure": {"cell": {"a": 4.089, "c": 10.019}, "sites": [["Y", "2g", 0, 0.5, 0.2548], ["Ir", "1a", 0, 0, 0], ["Ir", "2g", 0, 0.5, 0.6255], ["Zn", "1b", 0.5, 0.5, 0], ["Si", "1c", 0.5, 0.5, 0.5], ["Si", "1d", 0, 0, 0.5], ["Si", "2g", 0, 0.5, 0.8604]], "relaxed_in": "r²SCAN", "starting_structure": "a calculated one from the Alexandria database"}, "ground_state": {"method": "r²SCAN", "program": "dft", "energy_above_hull_meV_per_atom": 64, "magnetic_order": "none"}, "notes_on_the_results": {"notes": ["The parameters are for atoms at rest. Velocities are for the γ ray of 73 keV. The splitting has the sign of eQVzz, for the ground level's tabulated quadrupole moment Q of +751 mb (Stone, IAEA, INDC(NDS)-0833, 2021). A site's number counts its element's sites in the structure's order.", "By Löwdin's projections in the DFT code, Ir1's d orbitals hold 8.21 electrons, and dxy + dx²−y² − (dxz + dyz)/2 − dz² is −0.03, with z along the axis of Vzz; Ir2's d orbitals hold 8.17 electrons, and dxy + dx²−y² − (dxz + dyz)/2 − dz² is +0.02, with z along the axis of Vzz. These counts move charge from anions to cations, so they compare only between sites with like neighbours, and to about 0.03 electron. A positive imbalance makes Vzz more positive, but uneven p orbitals, which aren't counted, often outweigh it.", "The isomer shift is against Ir metal, from the density at the nucleus by a straight line that is fitted to the measured shifts of 7 sites. So few sites make the known error itself unsure, and five of them are complex ions, which we calculated in salts of our own choice."]}, "run_times": {"this_property": ["r²SCAN single point with electric field gradients (10 atoms, 2,312 k-points): 2.2 min on 4 vCPUs (Intel Xeon).", "r²SCAN single point with electric field gradients on a coarser k-mesh as a check (10 atoms, 1,152 k-points): 64 s on 4 vCPUs (Intel Xeon).", "r²SCAN single point (10 atoms, 576 k-points): 37 s on 4 vCPUs (AMD EPYC).", "Together these used 16 vCPU-minutes."]}}